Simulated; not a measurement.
{"formula": "CaNb2F12", "space_group": "C2", "property": "Seebeck coefficient against doping and temperature", "of": {"carriers": "holes"}, "method": {"name": "Boltzmann equation at a constant relaxation time, on HSE06's bands with spin–orbit coupling, as our own script fitted them to its levels and r²SCAN's", "program": "The DFT code and BoltzTraP2 26.3.1", "known_error": "In our only tests with gaps over 1 eV in r²SCAN, on three oxides and TiCoSb, whose gaps reach 2.2 eV, it fell short of all 14 measured coefficients, typically by a third. Our checks add no k-points between the lines that a note describes, so a value can occasionally be off by several times what they show, above all where many bands cross near an edge, as in a supercell."}, "notes": ["Each mass is that of one parabolic band with as many holes and the same conductivity or Seebeck coefficient.", "The values without an axis are for grains of all orientations side by side. In so low a symmetry the axes are the conductivity's principal ones, which are found anew at each doping and temperature.", "While one sign of carrier conducts, the coefficient depends on how the relaxation time changes with energy, and not on its length. The second set of values has scattering in proportion to the density of states, which in doped crystals missed measurements by more, nearly always falling short, and sometimes had the wrong sign.", "Doping only moves the Fermi level in the static crystal's bands, which is crude at 10²¹ per cm³. Phonon drag and polarons are left out, and whether the crystal can be so doped or so heated isn't calculated.", "The remaining notes are on the crystal's structure and ground state.", "The gap of a halide in r²SCAN+rVV10 is typically 25 to 35% too narrow, by our tests."], "caution": "Some of these results are doubtful; see the notes after them.", "structure": {"cell": {"a": 5.071, "b": 8.723, "c": 9.766, "beta": 100.72}, "sites": [["Ca", "2a", 0, 0, 0], ["Nb", "4c", 0.0998, 0.6659, 0.2802], ["F", "4c", 0.0938, 0.8156, 0.8551], ["F", "4c", 0.1008, 0.5186, 0.8548], ["F", "4c", 0.153, 0.1639, 0.8545], ["F", "4c", 0.1852, 0.6653, 0.6256], ["F", "4c", 0.2081, 0.0067, 0.6257], ["F", "4c", 0.2106, 0.3259, 0.6254]], "relaxed_in": "r²SCAN+rVV10", "starting_structure": "a guess, made by putting other elements into another crystal's structure, and relaxing or resizing it with learned potentials"}, "values": {"net_doping_per_cm3": [1e+18, 1e+19, 1e+20, 1e+21], "seebeck_coefficient_microvolt_per_K": {"300 K": [837, 639, 441, 246], "600 K": [930, 731, 533, 336], "900 K": [972, 774, 575, 377]}, "seebeck_coefficient_with_scattering_by_density_of_states_microvolt_per_K": {"300 K": [779, 581, 383, 189], "600 K": [918, 720, 522, 329], "900 K": [996, 797, 599, 403]}, "seebeck_coefficient_by_axis_microvolt_per_K": {"best conducting": {"300 K": [815, 617, 418, 220], "600 K": [898, 700, 501, 304], "900 K": [949, 751, 553, 355]}, "second": {"300 K": [884, 686, 488, 304], "600 K": [979, 780, 582, 384], "900 K": [1002, 803, 605, 406]}, "third": {"300 K": [881, 682, 484, 285], "600 K": [null, null, null, null], "900 K": [null, null, null, null]}}, "conductivity_over_relaxation_time_1e18_per_ohm_m_s": {"300 K": [0.00067, 0.0067, 0.067, 0.61], "600 K": [0.00039, 0.0039, 0.038, 0.37], "900 K": [0.00032, 0.0032, 0.032, 0.31]}, "conductivity_over_relaxation_time_by_axis_1e18_per_ohm_m_s": {"best conducting": {"300 K": [0.0014, 0.014, 0.13, 1.2], "600 K": [0.00061, 0.0061, 0.061, 0.58], "900 K": [0.00044, 0.0044, 0.044, 0.43]}, "second": {"300 K": [0.00039, 0.0039, 0.039, 0.37], "600 K": [0.00036, 0.0036, 0.036, 0.36], "900 K": [0.00035, 0.0035, 0.035, 0.35]}, "third": {"300 K": [0.00027, 0.0027, 0.027, 0.25], "600 K": [null, null, null, null], "900 K": [null, null, null, null]}}, "fermi_level_below_the_valence_band_top_eV": {"300 K": [-0.2, -0.15, -0.09, -0.02], "600 K": [-0.47, -0.35, -0.23, -0.11], "900 K": [-0.74, -0.56, -0.38, -0.2]}, "conductivity_mass_in_electron_masses": {"300 K": [42, 42, 42, 46], "600 K": [73, 73, 73, 75], "900 K": [89, 89, 89, 90]}, "seebeck_mass_in_electron_masses": {"300 K": [14, 14, 14, 14], "600 K": [15, 15, 15, 15], "900 K": [14, 14, 14, 13]}, "highest_power_factor_over_relaxation_time_1e10_W_per_m_K2_s": {"300 K": 3.7, "600 K": 4.2, "900 K": 4.4}, "doping_at_that_power_factor_per_cm3": {"300 K": 1e+21, "600 K": 1e+21, "900 K": 1e+21}, "seebeck_coefficient_at_that_power_factor_microvolt_per_K": {"300 K": 246, "600 K": 336, "900 K": 377}, "gap_of_these_bands_eV": 7.64}, "ground_state": {"method": "r²SCAN+rVV10", "program": "dft", "energy_above_hull_meV_per_atom": 6, "magnetic_order": "none"}, "notes_on_the_results": {"notes": ["The holes are so heavy that they may hop rather than move in bands, which the calculation assumes.", "The bands are r²SCAN's, corrected by a fit to HSE06's own levels at 44 k-points. Near the edges the fit misses a point that is left out of it by about 2 meV, on average.", "The bands have a gap of 7.64 eV, against a gap of 6.16 eV in r²SCAN with spin–orbit coupling.", "Within 0.3 eV of their top, the valence bands have maxima at the zone-boundary point k = (0, 1, 0) (one valley), at Γ (one valley, 0.05 eV lower), at the zone-boundary point k = (0.5, 0.5, −0.5) (one valley, in one spin–orbit branch, 0.07 eV lower), at the zone-boundary point k = (0, 0, 0.5) (one valley, in one spin–orbit branch, 0.08 eV lower) and further off at other points. Here k is in the reciprocal axes of the conventional cell. Valleys with a barrier of under 15 meV between them count as one. Where the coupling parts the spins, a valley that is named for a point may lie beside it. Where two bands cross, the interpolation can make the crossing look like a valley.", "The sums count the calculated bands' states within 1.2 eV of the band edges, with BoltzTraP2's limit on the Fermi function's argument (fd._FD_XMAX) set to 60. For the second set, our script finds the mean squared velocity at each energy in bins of 0.005 meV, on up to eight randomly shifted k-meshes.", "BoltzTraP2 interpolated the bands from 388 k-points that symmetry leaves distinct, and misses further points near the edges by about 1 meV. The crystal's lattice planes lie up to 9.6 Å apart, so each k-point near a band edge was put on a line of 12 across the zone, at right angles to those planes. As a check, the sums were repeated with lines of half as many, and with a Fourier series that is smoother from one line to the next, each time with other random shifts. That changes the given tables of Seebeck coefficients and conductivities by 5% or less, with a coefficient's size taken as at least 86 μV/K and at most 500. Any that it changes by over 5%, or doesn't give, is null, as is an axis's coefficient wherever its conductivity is. So is any mass or power factor that rests on one, or itself changes by over 10%, or whose best doping isn't settled.", "The highest power factor is sought among the dopings of 10¹⁷ to 10²¹ per cm³ that give the coefficient the carriers' own sign, and leave the Fermi level within 0.5 eV of the gap. At 300, 600 and 900 K it is still rising at one of those limits.", "The remaining notes are on the crystal's structure and ground state.", "The crystal's relaxation began in space group P1 with 15 atoms in the primitive cell, and ended within 0.03 Å of the higher symmetry of space group C2."]}, "run_times": {"this_property": ["r²SCAN single point (15 atoms, 60 k-points): 12 s on 4 vCPUs (AMD EPYC).", "r²SCAN single point (15 atoms, 192 k-points): 12 s on 16 vCPUs (AMD EPYC).", "r²SCAN single point with band energies, 2 runs (15 atoms, 60 k-points): 11 s (bands at 112 k-points) and 14 s (bands at 133 k-points) on 16 vCPUs (AMD EPYC).", "r²SCAN+SOC single point with band energies, 4 runs (15 atoms, 60 k-points): from 21 s (bands at 12 k-points) to 37 s (bands at 98 k-points) on 16 vCPUs (AMD EPYC), summing to 1.9 min.", "Gaussian-process model of a hybrid's correction to the bands, 3 runs: 2 s each on 4 vCPUs (Intel Xeon), summing to 6 s.", "HSE06+SOC single point with band energies, 2 runs (15 atoms, 24 k-points, light settings): 2.1 min (bands at 12 k-points) and 2.7 min (bands at 18 k-points) on 16 vCPUs (AMD EPYC).", "r²SCAN+SOC single point with band energies, 3 runs (15 atoms, 60 k-points): from 71 s (bands at 98 k-points) to 79 s (bands at 99 k-points) on 16 vCPUs (Intel Xeon), summing to 3.7 min.", "BoltzTraP2, band interpolation and Boltzmann transport, 3 runs (15 atoms, 54 bands): from 1.7 min (196 irreducible k-points) to 2.0 min (388 irreducible k-points) on 4 vCPUs (AMD EPYC), summing to 5.4 min.", "BoltzTraP2, band interpolation and search for valleys (15 atoms, 54 bands, 98 irreducible k-points): 4 s on 4 vCPUs (AMD EPYC).", "Together these used 3.3 vCPU-hours."]}}